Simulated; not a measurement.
{"formula": "Bi2Mo3O12", "space_group": "P2_1/c", "property": "an insulator's quasiparticle gap, with spin–orbit coupling", "method": {"name": "G₀W₀ with spin–orbit coupling, starting from the crystal as relaxed in r²SCAN", "program": "dft", "run_in": "G₀W₀ with spin–orbit coupling", "as_run": ["G₀W₀ from r²SCAN, by the DFT code, on the structure that r²SCAN relaxed in the DFT code, with the screening's full dependence on frequency and without phonons. Each band edge is then moved as spin–orbit coupling moves it in r²SCAN."], "by_quantity": ["band gap, least direct gap: G₀W₀ from r²SCAN, plus r²SCAN's shift by spin–orbit coupling"], "in_general": "One step of many-body perturbation theory corrects the band edges, usually r²SCAN's. With elements beyond Ni, each then moves as spin–orbit coupling moves it in r²SCAN. Excitons and phonons are left out. On 23 heavy-atom crystals it missed measured gaps by 0.2 eV on average and 0.9 at worst, mostly too wide. Beyond those, CsF's was 0.8 too narrow. Copper's filled d levels make gaps about 1 eV too narrow, probably partly because our basis is incomplete. The DFT code calculates the quasiparticle levels, and r²SCAN's with and without the coupling. Our own scripts extrapolate the first in plane waves and k-points, interpolate them onto the crystal's denser bands, and add the coupling's effect.", "caveats": ["No parameter was fitted to measurement, but r²SCAN is G₀W₀'s usual start here because it came nearest to measured gaps in tests, which may have included this crystal."]}, "notes": ["G₀W₀ from r²SCAN, by the DFT code, on the structure that r²SCAN relaxed in the DFT code, with the screening's full dependence on frequency and without phonons. Each band edge is then moved as spin–orbit coupling moves it in r²SCAN."], "caution": "Some of these results are doubtful; see the notes after them.", "structure": {"cell": {"a": 7.709, "b": 11.463, "c": 11.951, "beta": 114.61}, "sites": [["Bi", "4e", 0.09, 0.1294, 0.4181], ["Bi", "4e", 0.2634, 0.6329, 0.7562], ["Mo", "4e", 0.0435, 0.6139, 0.4191], ["Mo", "4e", 0.2601, 0.1321, 0.8006], ["Mo", "4e", 0.4241, 0.6501, 0.1073], ["O", "4e", 0.0444, 0.2087, 0.8007], ["O", "4e", 0.0606, 0.0542, 0.2394], ["O", "4e", 0.1276, 0.2108, 0.0783], ["O", "4e", 0.1345, 0.5493, 0.5777], ["O", "4e", 0.1564, 0.0584, 0.6603], ["O", "4e", 0.2219, 0.6962, 0.1489], ["O", "4e", 0.2319, 0.7043, 0.4328], ["O", "4e", 0.2962, 0.5606, 0.9791], ["O", "4e", 0.3035, 0.0289, 0.9111], ["O", "4e", 0.3754, 0.2069, 0.4284], ["O", "4e", 0.4568, 0.0503, 0.2799], ["O", "4e", 0.4881, 0.185, 0.7973]], "relaxed_in": "r²SCAN", "starting_structure": "a calculated one from the Materials Project"}, "values": {"band_gap_by_G₀W₀_plus_r²SCAN's_shift_by_spin–orbit_coupling_in_eV": 3.99, "least_direct_gap_by_G₀W₀_plus_r²SCAN's_shift_by_spin–orbit_coupling_in_eV": 4.01, "excess_of_the_least_direct_gap_over_the_band_gap_by_G₀W₀_plus_r²SCAN's_shift_by_spin–orbit_coupling_in_eV": 0.02}, "notes_on_the_results": {"notes": ["Band gap in G₀W₀, with spin–orbit coupling: 3.99 eV, indirect, from a point near k = (0.15, 0, 0.4) to a point near k = (0.08, 0, 0.25). At their nearest, the two edges' k-points lie 0.12 Å⁻¹ apart. The least direct gap is 4.01 eV, at a point near k = (0.12, 0.06, 0.3). Here k is in the reciprocal axes of the conventional cell. Without the coupling the band gap is 4.18 eV. The steps and the error that follow are of that gap.", "In r²SCAN, G₀W₀'s two edge states lie 2.91 eV apart. With bare exact exchange in place of r²SCAN's exchange and correlation they would lie 11.4 eV apart, so screening takes back 7.2 eV. The quasiparticles' weights Z are 0.76 at the top and 0.78 at the bottom.", "Convergence: 6 k-points, with the screening and the empty bands cut off at 100 eV, give an unconverged 4.00 eV. Extrapolating the mesh, from 2 and 6 points, changes that by −0.01 eV. Extrapolating the basis, by runs with harder PAW files and cutoffs of up to 260 eV on a coarser mesh, and by a remainder that is fitted to higher cutoffs in small cells, changes it by +0.19 eV. An edge lies between the mesh's points, where the correction is interpolated. The numerical error is about ±0.07 eV, mostly from the basis."], "on_the_method": {"caveats": ["An edge lies between the mesh's points, where the correction is interpolated. The numerical error is about ±0.07 eV, mostly from the basis."], "uncertainty_of_the_calculation": {"band gap": "0.07 eV"}}}, "run_times": {"this_calculation": ["G₀W₀@r²SCAN quasiparticle energies with their ground state, 3 runs (68 atoms): from 46 s (1 k-point, 2,468 bands, 100 eV screening cutoff) to 2.0 min (2 k-points, 2,468 bands, 100 eV screening cutoff) on 16 vCPUs, summing to 3.6 min.", "G₀W₀@r²SCAN quasiparticle energies with their ground state, 3 runs (68 atoms): from 76 s (1 k-point, 4,941 bands, 165 eV screening cutoff) to 4.1 min (1 k-point, 9,461 bands, 260 eV screening cutoff) on 60 vCPUs (AMD EPYC), summing to 7.0 min.", "r²SCAN single point with band energies, 2 runs (68 atoms, 12 k-points): 22 s (bands at 5 k-points) and 31 s (bands at 2 k-points) on 16 vCPUs (Intel Xeon).", "r²SCAN+SOC single point with band energies (68 atoms, 12 k-points, with a search for the band edges over many further k-points): 2.8 min on 16 vCPUs (AMD EPYC).", "Together these used 8.9 vCPU-hours."]}}